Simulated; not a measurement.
{"formula": "NbSi2", "space_group": "P6_422", "property": "optical response and colour of a metal", "method": {"name": "r²SCAN", "program": "dft", "known_error": "In our tests on 21 metals, its reflectance near 633 nm missed the measured one by 4 percentage points in the median, but by 19 to 28 in copper, TiN and AuAl₂, and in an earlier test by 38 in VN."}, "notes": ["The spectrum is that of independent particles, without local fields or spin–orbit coupling. The free electrons' damping isn't calculated, but taken as 0.1 eV. The transitions between bands are smeared by 0.1 eV, and their lifetimes, which would smooth peaks and dips, are left out.", "A reflectance is a flat surface's at normal incidence, and the colour is that of its mirror reflection in daylight. They and ε are means over polarisations. The film is free-standing and has that mean ε, and the sunlight is AM1.5G. The sphere is far smaller than the wavelength, and a value for a range is a mean over photon energy.", "The lowest plasmon is taken as the first energy at which ε₁ rises through zero with an ε₂ under 2, or under 5 if that zero is sharp. The strongest peak of energy loss can lie far higher. Over 8 eV ε₁ often grazes zero, so the plasmon can be many eV wide, and another zero could have counted. Its energy hasn't been tested against measurement."], "structure": {"cell": {"a": 4.796, "c": 6.579}, "sites": [["Nb", "3c", 0.5, 0, 0], ["Si", "6i", 0.1584, 0.3168, 0]], "relaxed_in": "r²SCAN", "starting_structure": "a calculated one from the Alexandria database"}, "values": {"unscreened_plasma_energy_of_free_electrons_eV": 3.44, "least_unscreened_plasma_energy_over_polarisations_eV": 3.1, "polarisation_of_plasmon_and_onset": "along c", "lowest_plasmon_eV": 20.62, "interband_onset_eV": null, "reflectance_percent": {"450 nm": 53, "550 nm": 52, "633 nm": 48, "650 nm": 47}, "permittivity_at_633_nm": {"ε1": 21, "ε2": 17}, "interband_ε2": {"0.5 eV": 37, "0.75 eV": 11, "1 eV": 11, "1.25 eV": 13, "1.5 eV": 17, "2 eV": 17, "3 eV": 21, "5 eV": 19}, "colour_CIELAB": {"L*": 77, "a*": -3, "b*": -1, "C*": 3}, "sunlight_absorbed_by_an_opaque_piece_percent": 50, "daylight_through_a_10_nm_film_percent": 17, "width_of_hyperbolic_range_eV": 0.0, "absorption_of_a_small_sphere_in_water_um2_per_um3": {"400 to 700 nm": 7.0, "700 to 1350 nm": 3.1}, "mean_interband_ε2_from_800_to_2500_nm": 15}, "measured": ["Measured: plasma energy 2.3 eV (Drude fit to optical constants).", "Measured: plasma energy 2.3 eV (optical)."], "ground_state": {"method": "r²SCAN", "program": "dft", "energy_above_hull_meV_per_atom": 0, "magnetic_order": "none"}, "notes_on_the_results": {"notes": ["The free electrons' plasma energy is 3.44 eV (3.1 across c and 4.0 along c). The plasmon is given for light polarised along c, where the crystal conducts best. That polarisation's ε₁ first rises through zero at 0.82 eV, but with an ε₂ of 12 that is too damped to count as a plasmon. The lowest zero that is sharp, or has little loss, is the plasmon at 20.62 eV.", "Up to 8 eV, the mean ε₂ of the transitions between bands has local peaks of 28 at 2.5 eV and 23 at 5.5 eV. For light polarised along c, the ε₂ of the transitions between bands is already over 1 at 0.3 eV, the lowest energy that is looked at, so no onset is given. A clear window, in which it stays under 1 just above the plasmon, is looked for only where the plasmon lies under 5 eV.", "At 633 nm, depending on the polarisation, it reflects 49% across c and 46% along c, a contrast of 3 points.", "Between 0.5 and 5 eV, a small sphere of it in water absorbs with its most prominent peak at 0.77 eV, where its cross-section for each volume is 5.6 μm² per μm³ and ε is −3.3 + 14i for the polarisation that absorbs most. By 5 eV that cross-section has risen further, to 25. The sphere's plasmon needs ε₁ near −3.5 and a small ε₂.", "From 4.81 eV to 5.52 eV, ε₁ is negative for one polarisation and positive for another, and that is the widest of several such stretches. But to count as hyperbolic it has to be larger in size than ε₂ in both, and no such range is 0.05 eV wide. Within that stretch it comes nearest at 5.41 eV, where ε is 3.3 + 22i across c and −3.1 + 21i along c."]}, "run_times": {"this_property": ["r²SCAN single point with independent-particle optics (9 atoms, 567 k-points, 56 empty bands): 13 min on 4 vCPUs (AMD EPYC)."]}}